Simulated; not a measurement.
{"formula": "C15H15BrN4", "space_group": "P2_1/m", "property": "electric field gradients and quadrupole couplings", "method": {"name": "r²SCAN+rVV10", "program": "dft", "known_error": "In our tests on 74 crystals, 83 quadrupole couplings of various elements lay typically 10% from the measured ones, and within 25% four times in five, though small ones can be far off."}, "notes": ["The gradients are for atoms at rest. Vzz is the tensor's principal value of largest size. A coupling is the size of eQVzz/h, for the isotope's tabulated quadrupole moment Q (Stone, IAEA, INDC(NDS)-0833, 2021). A site's number counts its element's sites in the structure's order.", "Our tests had no ²H, and no ¹⁴N in a molecule. Where water or a CH₃, NH₃ or NH₄ group turns, a measured coupling is an average, and can be far smaller.", "The remaining notes are on the crystal's structure and ground state.", "In a crystal of molecules, the gap in r²SCAN+rVV10 was typically 35 to 45% narrower than by G₀W₀ in our tests."], "caution": "Some of these results are doubtful; see the notes after them.", "values": {"sites": {"C1": {"Vzz_1e21_V_per_m2": -2.52, "asymmetry": 0.18}, "C2": {"Vzz_1e21_V_per_m2": 3.01, "asymmetry": 0.81}, "C3": {"Vzz_1e21_V_per_m2": -2.4, "asymmetry": 0.71}, "C4": {"Vzz_1e21_V_per_m2": 3.1, "asymmetry": 0.12}, "C5": {"Vzz_1e21_V_per_m2": -3.02, "asymmetry": 0.4}, "C6": {"Vzz_1e21_V_per_m2": 2.73, "asymmetry": 0.34}, "C7": {"Vzz_1e21_V_per_m2": 3.53, "asymmetry": 0.13}, "C8": {"Vzz_1e21_V_per_m2": 1.23, "asymmetry": 0.41}, "H1": {"Vzz_1e21_V_per_m2": 2.6, "asymmetry": 0.14, "isotope": "2H", "quadrupole_coupling_size_MHz": 0.18, "highest_NQR_line_MHz": 0.141}, "H2": {"Vzz_1e21_V_per_m2": 2.88, "asymmetry": 0.04, "isotope": "2H", "quadrupole_coupling_size_MHz": 0.199, "highest_NQR_line_MHz": 0.151}, "H3": {"Vzz_1e21_V_per_m2": 2.64, "asymmetry": 0.07, "isotope": "2H", "quadrupole_coupling_size_MHz": 0.183, "highest_NQR_line_MHz": 0.14}, "H4": {"Vzz_1e21_V_per_m2": 2.98, "asymmetry": 0.06, "isotope": "2H", "quadrupole_coupling_size_MHz": 0.206, "highest_NQR_line_MHz": 0.157}, "H5": {"Vzz_1e21_V_per_m2": 2.63, "asymmetry": 0.04, "isotope": "2H", "quadrupole_coupling_size_MHz": 0.182, "highest_NQR_line_MHz": 0.138}, "H6": {"Vzz_1e21_V_per_m2": 2.77, "asymmetry": 0.05, "isotope": "2H", "quadrupole_coupling_size_MHz": 0.192, "highest_NQR_line_MHz": 0.146}, "H7": {"Vzz_1e21_V_per_m2": 2.65, "asymmetry": 0.02, "isotope": "2H", "quadrupole_coupling_size_MHz": 0.183, "highest_NQR_line_MHz": 0.138}, "H8": {"Vzz_1e21_V_per_m2": 2.69, "asymmetry": 0.06, "isotope": "2H", "quadrupole_coupling_size_MHz": 0.186, "highest_NQR_line_MHz": 0.142}, "N1": {"Vzz_1e21_V_per_m2": -4.08, "asymmetry": 0.03, "isotope": "14N", "quadrupole_coupling_size_MHz": 2.01, "highest_NQR_line_MHz": 1.53}, "N2": {"Vzz_1e21_V_per_m2": -9.6, "asymmetry": 0.23, "isotope": "14N", "quadrupole_coupling_size_MHz": 4.75, "highest_NQR_line_MHz": 3.83}, "Br": {"Vzz_1e21_V_per_m2": 2.16, "asymmetry": 0.08, "Vzz_axis": "at 33° to the line to its nearest atom, an H", "isotope": "79Br", "quadrupole_coupling_size_MHz": 16.1, "highest_NQR_line_MHz": 8.07}}}, "structure": {"cell": {"a": 6.93, "b": 14.848, "c": 6.767, "beta": 98.85}, "sites": [["C", "2e", 0.1266, 0.25, 0.2612], ["C", "4f", 0.0477, 0.0555, 0.7288], ["C", "4f", 0.075, 0.0847, 0.2337], ["C", "4f", 0.1391, 0.5912, 0.3146], ["C", "4f", 0.1538, 0.7045, 0.9133], ["C", "4f", 0.27, 0.0565, 0.2621], ["C", "4f", 0.2971, 0.5349, 0.3059], ["C", "4f", 0.4405, 0.115, 0.2386], ["H", "2e", 0.2579, 0.25, 0.3705], ["H", "4f", 0.1615, 0.6622, 0.3482], ["H", "4f", 0.1761, 0.0981, 0.7325], ["H", "4f", 0.2601, 0.6574, 0.983], ["H", "4f", 0.4082, 0.1593, 0.1082], ["H", "4f", 0.4438, 0.5627, 0.3277], ["H", "4f", 0.4847, 0.1573, 0.3705], ["H", "4f", 0.4341, 0.5731, 0.7795], ["N", "4f", 0.0225, 0.1771, 0.1952], ["N", "4f", 0.0788, 0.5317, 0.7676], ["Br", "2e", 0.411, 0.25, 0.7301]], "relaxed_in": "r²SCAN+rVV10", "starting_structure": "a measured one from the Crystallography Open Database"}, "ground_state": {"method": "r²SCAN+rVV10", "program": "dft", "energy_above_hull_meV_per_atom": 211, "magnetic_order": "none"}, "notes_on_the_results": {"notes": ["By Löwdin's projections, Br's p orbital along the axis of Vzz holds 1.90 electrons, and the two across it 1.92 each on average. These counts move charge from anions to cations, so they compare only between sites with like neighbours, and to about 0.03 electron. In our tests an imbalance of under 0.2 electron followed the gradient poorly.", "Where the asymmetry is near 1, Vzz's sign and axis say little."]}, "run_times": {"this_property": ["r²SCAN+rVV10 single point with electric field gradients (70 atoms, 60 k-points): 38 s on 16 vCPUs (Intel Xeon).", "r²SCAN+rVV10 single point (70 atoms, 60 k-points): 39 s on 16 vCPUs (Intel Xeon).", "Together these used 21 vCPU-minutes."]}}